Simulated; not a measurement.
{"formula": "ZnTiO3", "space_group": "P-1", "property": "elastic stiffness", "method": {"name": "r²SCAN, from the stresses under strains of about 1% with the atoms relaxed, at 0 K", "program": "dft", "known_error": "In our tests of r²SCAN on semiconductors and insulators without moments, the bulk modulus was typically 6% from the measured one (167 crystals), and the shear modulus 4%, mostly too high (57)."}, "notes": ["The constants are the independent ones, in Voigt's notation, with x along a and y in the plane of a and b.", "The first three moduli are a polycrystal's, as Hill's means of Reuss's and Voigt's bounds, and they give the sound speeds and the Debye temperature. The hydrostatic bulk modulus is a single crystal's, in the limit of zero pressure. The minimum conductivity is Cahill's estimate of what vibrations alone would carry in the same solid fully disordered, at high temperature, and isn't the crystal's.", "An elastically stable crystal can still have unstable vibrations.", "The remaining notes are on the crystal's structure and ground state.", "In a wide-gap oxide of Ti, V, Nb, Ta, Mo or W, the gap in r²SCAN is typically 0 to 15% below the measured edge of absorption, by our tests."], "caution": "Some of these results are doubtful; see the notes after them.", "structure": {"cell": {"a": 5.492, "b": 5.459, "c": 5.725, "alpha": 67.99, "beta": 65.25, "gamma": 70.11}, "sites": [["Zn", "2i", 0.0532, 0.4194, 0.2556], ["Ti", "2i", 0.2517, 0.9081, 0.0815], ["O", "2i", 0.0456, 0.7708, 0.9583], ["O", "2i", 0.1978, 0.6547, 0.3881], ["O", "2i", 0.3953, 0.1533, 0.1518]], "relaxed_in": "r²SCAN", "starting_structure": "a calculated one from the Alexandria database"}, "values": {"bulk_modulus_GPa": 65.1, "shear_modulus_GPa": 26.3, "young_modulus_GPa": 69.6, "poisson_ratio": 0.32, "elastically_stable": true, "elastic_constants_GPa": {"C11": 169, "C12": 41.2, "C13": 47.3, "C22": 129, "C23": 49.5, "C33": 83.4, "C44": 22.5, "C55": 26.2, "C66": 26.8, "C14": -11.3, "C15": -17.0, "C16": 17.9, "C24": 1.8, "C25": -12.4, "C26": 15.8, "C34": 4.4, "C35": -9.3, "C36": 6.5, "C45": 12.0, "C46": -8.1, "C56": -7.7}, "density_g_per_cm3": 3.8, "hydrostatic_bulk_modulus_GPa": 57.1, "bulk_modulus_bounds_GPa": [57.1, 73.1], "shear_modulus_bounds_GPa": [21.3, 31.4], "universal_anisotropy_index": 2.6, "bulk_over_shear_modulus": 2.47, "young_moduli_along_x_y_z_GPa": [130, 91.9, 54.9], "linear_compressibilities_along_x_y_z_per_TPa": [3.26, 5.09, 9.16], "longitudinal_sound_speed_km_per_s": 5.14, "transverse_sound_speed_km_per_s": 2.63, "mean_sound_speed_km_per_s": 2.95, "debye_temperature_K": 363, "minimum_lattice_thermal_conductivity_W_per_m_K": 0.99}, "measured": ["Measured on ZnTiO3 (R-3): density 5.12 g/cm³ (298 K).", "Measured on ZnTiO3 (R-3): density 5.16 g/cm³."], "ground_state": {"method": "r²SCAN", "program": "dft", "energy_above_hull_meV_per_atom": 135, "magnetic_order": "none"}, "notes_on_the_results": {"notes": ["The crystal is so anisotropic that its polycrystal's shear modulus, and what follows from that, is only a rough guide.", "The remaining notes are on the crystal's structure and ground state.", "Another structure of this formula, one from the Materials Project in space group R-3, lies 126 meV per atom below the crystal."]}, "run_times": {"this_property": ["r²SCAN relaxation in a fixed cell for the elastic constants, 13 runs (10 atoms, 150 k-points): from 9 s (3 steps) to 17 s (6 steps) on 16 vCPUs (AMD EPYC), summing to 2.9 min."]}}